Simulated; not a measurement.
{"material": "amorphous SiO₂/largely crystalline HfO₂ with an oxide layer of Sm, at 10.9×10¹⁴ cations/cm²", "family": "thinner and thicker dipole layers between amorphous silica and largely crystalline hafnia", "design": {"dopant": "Sm", "codopant": null, "share": 50, "cations": 12}, "added_cations_1e14_per_cm2": {"Sm": 10.88}, "method": "Learned potentials made this structure. NEP89 quenched the two films, and PET-MAD relaxed them, and then, with every mass set to 25 u, melted the middle of the stack at 5000 K, held it at 3200 K for 4.5 ps, cooled it to 1400 K in 9 ps and then to 100 K, and relaxed it. r²SCAN in our DFT code at 500 eV (PAW, Γ point, dipole correction) then relaxed it for up to 12 steps, towards 0.12 eV/Å. Atoms tagged 0 stayed where the potentials put them, and those tagged 2 moved as one body. The undoped stacks' and crystalline oxides' values were calculated beforehand in our DFT code, with the same PAW files. A threshold shift is the vacuum step of a blank, which is the same stack with a layer of HfO₂, less this stack's. The learned potential is poor for open 4f shells, so it melted Y in place of Sm, and only the DFT relaxation tells the two apart. There Sm is trivalent, with its 4f electrons held in the core, so their levels are left out of the gap. The blank's layer has as many cations as this one. What HSE06 adds to the blank is taken from a blank with eight. No cell was tested for whether bonds still join the silica to the hafnia.", "check_against_measurements": "At this dose the method failed its check. With La, Al and Y, mean shifts from the blank were 0.37 V off, where predicting no shift gives 0.29, though the three came out in the measured order. From the stack with no layer, which wasn't the check's zero, they were 0.20 V off. The measured values were interpolated or scaled from other doses, and the other elements and quantities are unchecked at this one. No measured shift was compared for Sm.", "limits": "There is no silicon channel, gate metal or fixed charge, and the layer was put at the interface by hand. The potentials have no explicit long-range electrostatics. PET-MAD's energies favour large dipoles more than r²SCAN's do, so it probably exaggerates differences between layers. The slab's free faces can set its gap. The melt's height is fixed by an assumed volume for each oxide, which the added thickness mostly repeats.", "note": "This is one small glass. Its step scatters from glass to glass by 0.6 to 1.2 V, depending on the layer, so only the mean of many is a prediction. A state's shares are as our DFT code divides it among the atoms, and another division would give other shares.", "caution": "Some of these results are doubtful; see the notes after them.", "zero_of_the_shifts": "The blank only adds HfO₂ to HfO₂, which should shift nothing, yet its vacuum step lies 0.41 ± 0.05 V from that of the stack with no layer, for an unknown cause. So the zero of these shifts is unsure by about that much, and those from the blank were mostly more negative than the measured ones.", "threshold_shift_of_all_cells_V": {"mean": -0.687, "standard_error": 0.083, "cells": 125, "mean_from_the_stack_with_no_layer": -0.275}, "r2SCAN": {"vacuum_step_hafnia_less_silica_eV": -1.149, "slab_gap_eV": 4.424, "highest_filled_state_shares": {"O": 0.95, "Si": 0.02, "Hf": 0.0, "Sm": 0.03}, "lowest_empty_state_shares": {"O": 0.4, "Si": 0.0, "Hf": 0.59, "Sm": 0.0}, "threshold_shift_V": -0.508, "largest_force_left_eV_per_angstrom": 0.219, "dopants": {"Sm": {"effective_coordination_number": 5.57, "oxygen_bond_angstrom": 2.326, "share_of_its_oxygens_on_Si": 0.4, "share_of_its_oxygens_on_Hf": 0.55}}, "Si_O_Si_bridges": 40, "oxygens_on_one_Si": 16, "O_O_bonds": 0}, "structure_from_the_learned_potentials": {"cell_angstrom": [10.5, 10.5, 31.0], "elements": "O O O O O O O O Si O Si O O O Si O Si O O Si O Si O O Si Si Si O O O Si O O O Si O Si O O O Si O O O O O O O O Si Si Si Si O Si O O O O Si O O Si O Si O Si O O O Si Si Hf O O Hf Hf O O O O Hf O O O O O Hf O Hf O O O O Hf O O Hf O Hf O Hf O O O O O O Hf O O O O Hf Hf Hf O Hf O O Hf O O O Hf O Hf O O O Hf Hf O O Hf O Hf O O O Hf O Hf O Sm O O Sm Sm O O O Sm Sm O O O Sm O O O Sm Sm O Sm O O O Sm O O Sm O Sm", "tags": "001010101101101100101000000111100101010101101000101000101111001110101011212122221212212111121121211212122211222212112122112122122122112111121211111111111111111111111111111111", "positions_angstrom": [[5.346, 7.885, 5.621], [6.791, 5.822, 6.022], [4.418, 7.334, 16.18], [0.037, 2.566, 6.837], [9.051, 5.669, 16.45], [3.437, 4.273, 8.256], [8.904, 7.644, 14.69], [1.665, 0.792, 5.869], [2.789, 7.353, 10.619], [5.824, 0.619, 10.134], [1.586, 2.216, 6.631], [7.21, 5.052, 9.939], [10.425, 9.929, 11.722], [2.336, 8.826, 7.368], [7.07, 10.29, 9.473], [1.631, 3.271, 9.985], [7.77, 0.373, 6.47], [4.191, 5.452, 5.998], [6.216, 2.841, 11.676], [1.474, 7.513, 7.844], [1.618, 1.301, 16.547], [8.383, 5.905, 6.291], [7.542, 0.557, 8.066], [5.347, 9.317, 7.818], [9.937, 8.491, 6.081], [5.214, 8.133, 8.932], [2.143, 9.734, 6.007], [0.678, 3.985, 12.268], [6.735, 6.47, 15.675], [4.029, 8.262, 9.984], [9.311, 0.611, 11.545], [5.153, 6.782, 8.017], [8.458, 3.424, 8.157], [2.664, 2.614, 13.51], [2.932, 2.97, 9.071], [2.16, 0.187, 12.647], [5.375, 6.476, 6.42], [8.928, 8.137, 17.75], [8.534, 5.994, 7.917], [6.623, 9.124, 16.044], [9.028, 3.075, 6.659], [3.54, 0.482, 14.911], [9.838, 4.558, 10.004], [8.937, 9.77, 6.171], [3.485, 5.989, 11.043], [9.098, 7.178, 5.545], [3.725, 9.862, 5.566], [1.899, 6.135, 7.064], [8.357, 10.487, 10.405], [8.52, 4.809, 9.027], [5.959, 7.706, 16.46], [2.922, 4.879, 6.825], [5.168, 9.394, 6.189], [10.449, 7.977, 7.536], [2.883, 0.255, 16.422], [0.84, 8.941, 5.302], [6.64, 8.673, 9.629], [9.956, 2.031, 11.038], [8.45, 0.745, 12.926], [1.451, 3.714, 13.655], [6.382, 10.398, 5.756], [2.355, 1.893, 8.018], [1.208, 9.376, 12.564], [4.152, 2.624, 10.136], [3.217, 1.084, 13.427], [8.192, 1.866, 5.962], [5.204, 1.729, 11.108], [2.261, 3.598, 6.034], [1.696, 7.234, 9.406], [8.988, 4.465, 5.807], [0.237, 3.454, 10.796], [8.279, 6.199, 15.078], [3.999, 2.435, 25.272], [9.115, 10.32, 15.892], [2.71, 4.188, 25.642], [8.091, 9.967, 17.777], [1.333, 4.187, 24.173], [0.211, 9.437, 23.876], [7.991, 5.93, 23.682], [7.985, 9.432, 23.681], [1.674, 6.111, 19.966], [3.995, 9.435, 25.273], [0.454, 3.598, 17.786], [5.464, 5.936, 23.875], [5.15, 7.685, 25.694], [6.726, 0.981, 17.707], [2.737, 9.435, 23.69], [5.726, 4.286, 19.992], [6.766, 4.298, 21.986], [3.008, 5.874, 21.469], [4.815, 3.112, 18.577], [7.955, 7.684, 25.634], [7.289, 0.66, 22.05], [9.3, 4.303, 21.672], [1.332, 7.688, 24.174], [9.343, 7.584, 21.917], [2.704, 0.685, 25.644], [3.007, 9.413, 21.436], [1.577, 7.674, 22.053], [4.001, 5.935, 25.27], [1.604, 0.642, 21.973], [6.584, 4.186, 24.168], [9.669, 9.483, 20.388], [10.396, 7.688, 25.698], [5.151, 4.186, 25.695], [2.707, 7.688, 25.646], [6.982, 9.447, 19.763], [1.652, 4.184, 21.986], [9.244, 9.435, 25.265], [2.741, 5.939, 23.689], [0.213, 2.437, 23.876], [5.46, 9.437, 23.878], [4.37, 6.082, 19.725], [9.246, 2.436, 25.266], [8.123, 6.306, 18.202], [6.459, 2.9, 17.078], [5.147, 0.686, 25.697], [2.894, 2.379, 21.616], [7.954, 0.688, 25.63], [10.394, 0.686, 25.694], [0.295, 7.703, 20.493], [2.35, 9.268, 16.749], [7.957, 4.188, 25.643], [6.761, 7.79, 21.956], [6.577, 0.687, 24.165], [7.988, 2.444, 23.682], [8.075, 9.36, 21.554], [0.216, 5.938, 23.881], [10.398, 4.184, 25.696], [4.112, 4.032, 21.282], [1.33, 0.687, 24.172], [9.245, 5.934, 25.268], [9.681, 2.114, 20.559], [4.076, 0.758, 21.254], [6.58, 7.687, 24.164], [4.106, 7.665, 21.722], [5.57, 7.724, 20.209], [3.867, 0.859, 17.57], [9.602, 0.644, 18.175], [2.739, 2.433, 23.69], [8.231, 5.922, 21.634], [5.461, 2.437, 23.877], [8.054, 2.551, 21.572], [6.661, 2.477, 20.163], [2.767, 2.93, 17.763], [6.96, 6.064, 20.054], [4.274, 9.128, 19.625], [8.022, 9.591, 14.287], [2.952, 7.199, 17.938], [8.259, 5.1, 13.952], [0.744, 8.943, 14.03], [0.397, 3.29, 14.819], [0.51, 0.609, 19.826], [9.973, 1.996, 16.367], [7.927, 2.667, 15.759], [2.14, 5.057, 14.283], [7.108, 4.458, 18.155], [6.932, 3.444, 13.786], [2.034, 8.205, 11.783], [1.692, 9.121, 19.904], [1.979, 2.445, 19.812], [5.285, 0.684, 19.349], [0.252, 8.689, 16.071], [5.346, 3.484, 15.553], [0.804, 5.114, 16.215], [6.279, 7.437, 18.053], [9.507, 6.123, 19.695], [4.546, 1.078, 12.465], [4.242, 5.311, 14.984], [1.012, 7.017, 17.167], [2.932, 5.011, 16.967], [0.298, 4.094, 20.081], [5.456, 4.988, 13.202], [5.368, 4.863, 11.04]]}, "structure_after_r2SCAN": {"cell_angstrom": [10.5, 10.5, 31.0], "elements": "O O O O O O O O Si O Si O O O Si O Si O O Si O Si O O Si Si Si O O O Si O O O Si O Si O O O Si O O O O O O O O Si Si Si Si O Si O O O O Si O O Si O Si O Si O O O Si Si Hf O O Hf Hf O O O O Hf O O O O O Hf O Hf O O O O Hf O O Hf O Hf O Hf O O O O O O Hf O O O O Hf Hf Hf O Hf O O Hf O O O Hf O Hf O O O Hf Hf O O Hf O Hf O O O Hf O Hf O Sm O O Sm Sm O O O Sm Sm O O O Sm O O O Sm Sm O Sm O O O Sm O O Sm O Sm", "tags": "001010101101101100101000000111100101010101101000101000101111001110101011212122221212212111121121211212122211222212112122112122122122112111121211111111111111111111111111111111", "positions_angstrom": [[5.346, 7.885, 5.621], [6.791, 5.822, 6.022], [4.74, 7.435, 15.79], [0.037, 2.566, 6.837], [9.244, 5.621, 16.221], [3.437, 4.273, 8.256], [9.338, 7.553, 14.475], [1.665, 0.792, 5.869], [2.751, 7.447, 10.64], [5.728, 0.498, 9.962], [1.586, 2.216, 6.631], [7.24, 5.084, 9.926], [10.261, 10.044, 11.833], [2.336, 8.826, 7.368], [7.054, 10.238, 9.42], [1.684, 3.39, 9.964], [7.77, 0.373, 6.47], [4.191, 5.452, 5.998], [6.304, 2.754, 11.37], [1.474, 7.513, 7.844], [1.849, 1.108, 16.672], [8.383, 5.905, 6.291], [7.542, 0.557, 8.066], [5.347, 9.317, 7.818], [9.937, 8.491, 6.081], [5.214, 8.133, 8.932], [2.143, 9.734, 6.007], [0.621, 3.93, 12.21], [7.013, 6.493, 15.257], [4.035, 8.276, 9.978], [9.278, 0.812, 11.417], [5.153, 6.782, 8.017], [8.458, 3.424, 8.157], [2.955, 2.832, 13.12], [2.932, 2.97, 9.071], [2.074, 0.483, 12.411], [5.375, 6.476, 6.42], [9.175, 8.155, 17.43], [8.534, 5.994, 7.917], [6.974, 9.132, 15.661], [9.028, 3.075, 6.659], [3.537, 0.667, 14.66], [9.869, 4.632, 9.951], [8.937, 9.77, 6.171], [3.389, 6.105, 11.187], [9.098, 7.178, 5.545], [3.725, 9.862, 5.566], [1.899, 6.135, 7.064], [8.265, 10.508, 10.448], [8.52, 4.809, 9.027], [6.282, 7.725, 16.084], [2.922, 4.879, 6.825], [5.168, 9.394, 6.189], [10.449, 7.977, 7.536], [3.228, 0.294, 16.239], [0.84, 8.941, 5.302], [6.676, 8.614, 9.596], [10.024, 2.054, 10.708], [8.503, 1.203, 12.782], [1.657, 3.794, 13.44], [6.382, 10.398, 5.756], [2.355, 1.893, 8.018], [1.212, 9.612, 12.496], [4.141, 2.563, 10.062], [3.276, 1.231, 13.172], [8.192, 1.866, 5.962], [5.245, 1.66, 10.938], [2.261, 3.598, 6.034], [1.694, 7.256, 9.407], [8.988, 4.465, 5.807], [0.262, 3.516, 10.697], [8.588, 6.165, 14.792], [4.47, 2.534, 24.983], [9.222, 10.467, 15.528], [3.181, 4.288, 25.353], [8.23, 9.931, 17.334], [1.804, 4.286, 23.883], [0.682, 9.537, 23.586], [8.462, 6.03, 23.392], [8.457, 9.532, 23.392], [2.126, 6.193, 19.749], [4.467, 9.534, 24.983], [0.781, 3.681, 17.521], [5.935, 6.036, 23.585], [5.621, 7.785, 25.404], [7.187, 1.152, 17.443], [3.208, 9.535, 23.4], [6.132, 4.393, 19.755], [7.204, 4.403, 21.699], [3.457, 5.952, 21.225], [5.153, 3.167, 18.416], [8.426, 7.783, 25.344], [7.731, 0.746, 21.739], [9.723, 4.366, 21.434], [1.804, 7.788, 23.884], [9.787, 7.65, 21.626], [3.176, 0.785, 25.354], [3.412, 9.5, 21.174], [2.01, 7.809, 21.767], [4.472, 6.034, 24.981], [2.037, 0.739, 21.67], [7.056, 4.286, 23.878], [10.184, 9.599, 20.216], [10.867, 7.787, 25.408], [5.623, 4.285, 25.405], [3.178, 7.788, 25.356], [7.414, 9.48, 19.463], [2.108, 4.275, 21.741], [9.715, 9.534, 24.975], [3.212, 6.038, 23.399], [0.685, 2.537, 23.587], [5.931, 9.537, 23.588], [4.802, 6.168, 19.522], [9.717, 2.536, 24.976], [8.434, 6.372, 17.949], [6.663, 3.028, 16.806], [5.618, 0.786, 25.407], [3.32, 2.467, 21.336], [8.425, 0.788, 25.34], [10.865, 0.786, 25.404], [0.724, 7.786, 20.193], [2.888, 9.258, 16.505], [8.428, 4.288, 25.353], [7.216, 7.883, 21.686], [7.048, 0.787, 23.875], [8.459, 2.544, 23.392], [8.536, 9.451, 21.256], [0.688, 6.038, 23.592], [10.87, 4.284, 25.406], [4.55, 4.121, 21.067], [1.802, 0.786, 23.882], [9.717, 6.034, 24.978], [10.042, 2.184, 20.116], [4.514, 0.841, 21.094], [7.051, 7.786, 23.874], [4.549, 7.768, 21.489], [5.983, 7.828, 19.986], [4.358, 0.961, 17.177], [9.986, 0.274, 17.771], [3.21, 2.533, 23.401], [8.669, 6.005, 21.342], [5.932, 2.537, 23.587], [8.511, 2.63, 21.267], [7.116, 2.61, 19.884], [3.162, 3.054, 17.362], [7.356, 6.184, 19.784], [4.69, 9.235, 19.41], [8.533, 9.514, 13.791], [3.383, 7.328, 17.76], [8.629, 5.074, 13.656], [0.859, 9.264, 13.997], [0.871, 3.203, 14.721], [1.004, 0.701, 19.336], [10.138, 2.082, 16.2], [8.15, 2.882, 15.524], [2.252, 5.212, 13.959], [7.317, 4.585, 17.876], [7.274, 3.363, 13.439], [1.991, 8.439, 11.692], [2.154, 9.15, 19.568], [2.472, 2.573, 19.514], [5.708, 0.822, 19.146], [0.586, 9.045, 16.186], [5.419, 3.521, 15.373], [1.046, 5.344, 15.98], [6.572, 7.508, 17.697], [9.882, 6.206, 19.414], [4.608, 0.998, 12.277], [4.461, 5.447, 14.609], [1.266, 7.191, 17.197], [3.224, 5.21, 16.681], [0.736, 4.214, 19.792], [5.744, 4.971, 12.889], [5.274, 4.819, 10.806]]}, "notes_on_the_results": {"known_limit": "Where our DFT code holds a lanthanide's 4f shell in the core, it uses pslibrary's PAW files with an added f projector. That projector was set by agreement with VASP, so a repeat in VASP isn't wholly independent. "}, "run_times": ["melt and quench of 2 cells with the learned potential PET-MAD, 64 runs (174 atoms): 2,109 to 6,602 s each on 4 vCPUs (AMD EPYC, Intel Xeon).", "r²SCAN relaxation in our DFT code, 126 runs (174 atoms): 210 to 1,578 s each on 16 vCPUs (AMD EPYC, Intel Xeon).", "HSE06 single point in our DFT code, 4 runs (174 atoms): 785 to 1,140 s each on 16 vCPUs (AMD EPYC, Intel Xeon)."]}